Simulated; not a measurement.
{"formula": "NiAl3", "space_group": "Pnma", "property": "thermal expansion", "method": {"name": "the quasi-harmonic approximation to first order (Grüneisen's relation), by finite displacements in r²SCAN", "program": "The DFT code for the forces and stresses, with our own scripts for the phonons and their sums", "known_error": "In our test of r²SCAN on 24 metals, mostly elements, the mean coefficient near 300 K was typically 10% from the measured one, and nine in ten were within 27%, while along an axis r²SCAN and PBEsol differed by up to 7 × 10⁻⁶/K in seven metals, and by 17 in a layered one."}, "notes": ["The phonons are frozen waves at 2 special wavevectors, in supercells of up to 32 atoms, with the crystal pulled and pushed by up to 0.8%.", "The modes and the stiffness are kept as at 0 K, so above 300 K a real crystal's coefficient usually rises further than these do.", "The full quasi-harmonic approximation, which lets the crystal soften as it swells, is no surer than the first order. Here the full approximation takes each frequency as a straight line in the strain. In our test on seven cubic crystals, a fifth to a third of its rise over the first-order value came from that simplification.", "In our test, a finer set of wavevectors typically moved the Grüneisen parameter of a group of modes by under 0.1, but by up to 0.4, and its mean frequency by up to 6%.", "The listed modes are at the volume of 0 K, and their Grüneisen parameters are for pressure from all sides. A single mode's is less sure than a group's, above all at a low frequency.", "In a metal the axes are much less sure than their mean.", "Left out are defects, melting and other changes of phase, and any anharmonicity beyond the modes' shift with strain.", "In our test the first-order coefficient in plain r²SCAN was 14 to 32% too low for Li, Na, K, Mg and Al.", "A mean coefficient is over the directions, and at one temperature unless a range is named. The bulk moduli are Reuss's bound. Those at 0 and 300 K are the static lattice's at those temperatures' volumes, so they have only the softening that comes from swelling. The modes are grouped by frequency, and their Grüneisen parameters are weighted by heat capacity. Those, the thermal pressures and any compliances are at the volume of 0 K with zero-point motion, and the mean coefficient is the thermal pressure over three times the modulus there.", "Wavevectors q are in the reciprocal axes of the conventional cell."], "values": {"mean_linear_expansion_at_300_K_1e-6_per_K": 11.3, "expansion_by_axis_at_300_K_1e-6_per_K": {"a": 9.9, "b": 12.0, "c": 12.1}, "thermal_pressure_by_axis_at_300_K_MPa_per_K": {"a": 4.0, "b": 4.3, "c": 4.1}, "compliances_at_0_K_per_TPa": {"S11": 6.03, "S22": 5.37, "S33": 6.23, "S12": -1.44, "S13": -1.97, "S23": -1.3}, "mean_linear_expansion_by_temperature_1e-6_per_K": {"100 K": 5.2, "200 K": 9.8, "300 K": 11.3, "400 K": 12.0, "500 K": 12.3, "700 K": 12.7, "1000 K": 12.9, "1300 K": 13.0}, "mean_linear_expansion_from_300_to_1000_K_1e-6_per_K": 12.5, "fully_quasi_harmonic_expansion_at_300_K_1e-6_per_K": 11.9, "electrons_part_of_expansion_1e-6_per_K": 0.1, "mean_gruneisen_parameter_at_300_K": 1.62, "mean_frequency_by_third_of_the_modes_cm-1": {"lowest": 152, "middle": 238, "highest": 341}, "gruneisen_parameter_by_third_of_the_modes": {"lowest": 1.4, "middle": 1.7, "highest": 1.8}, "part_of_mean_expansion_by_third_of_the_modes_1e-6_per_K": {"lowest": 3.4, "middle": 4.1, "highest": 3.8}, "thermal_pressure_at_300_K_MPa_per_K": 4.1, "zero_point_swelling_percent_of_volume": 0.69, "volume_at_300_K_Å3_per_atom": 14.51, "density_at_300_K_g_per_cm3": 4.0, "static_bulk_modulus_GPa": 125, "bulk_modulus_at_0_K_GPa": 122, "bulk_modulus_at_300_K_GPa": 119, "heat_capacity_at_constant_pressure_at_300_K_J_per_K_mol_atoms": 22.6, "specific_heat_at_300_K_J_per_g_K": 0.648, "electrons_part_of_heat_capacity_J_per_K_mol_atoms": 0.2, "calculated_wavevectors": [{"at": "q = (1/2, 1/2, 0)", "percent_of_zone": 50.0, "modes_as_cm-1_and_gruneisen_parameter": [[112, 0.9], [112, 0.9], [112, 0.9], [112, 0.9], [132, 1.2], [132, 1.2], [132, 1.2], [132, 1.2], [169, 1.4], [169, 1.4], [169, 1.4], [169, 1.4], [189, 1.49], [189, 1.49], [189, 1.49], [189, 1.49], [209, 1.66], [209, 1.66], [209, 1.66], [209, 1.66], [224, 1.58], [224, 1.58], [224, 1.58], [224, 1.58], [251, 1.8], [251, 1.8], [251, 1.8], [251, 1.8], [272, 1.89], [272, 1.89], [272, 1.89], [272, 1.89], [299, 1.84], [299, 1.84], [299, 1.84], [299, 1.84], [324, 1.89], [324, 1.89], [324, 1.89], [324, 1.89], [340, 1.71], [340, 1.71], [340, 1.71], [340, 1.71], [398, 1.7], [398, 1.7], [398, 1.7], [398, 1.7]]}, {"at": "q = (1/2, 1/2, 1/2)", "percent_of_zone": 50.0, "modes_as_cm-1_and_gruneisen_parameter": [[121, 1.5], [121, 1.5], [121, 1.5], [121, 1.5], [149, 1.3], [149, 1.3], [149, 1.3], [149, 1.3], [160, 1.6], [160, 1.6], [160, 1.6], [160, 1.6], [181, 1.57], [181, 1.57], [181, 1.57], [181, 1.57], [209, 1.68], [209, 1.68], [209, 1.68], [209, 1.68], [222, 1.64], [222, 1.64], [222, 1.64], [222, 1.64], [252, 1.73], [252, 1.73], [252, 1.73], [252, 1.73], [264, 1.91], [264, 1.91], [264, 1.91], [264, 1.91], [290, 1.88], [290, 1.88], [290, 1.88], [290, 1.88], [324, 1.9], [324, 1.9], [324, 1.9], [324, 1.9], [363, 1.66], [363, 1.66], [363, 1.66], [363, 1.66], [389, 1.71], [389, 1.71], [389, 1.71], [389, 1.71]]}]}, "measured": ["Measured: density 4 g/cm³.", "Measured: density 3.95 g/cm³ (ε).", "Measured: density 3.957 g/cm³ (X-ray)."], "structure": {"cell": {"a": 6.587, "b": 7.305, "c": 4.761}, "sites": [["Ni", "4c", 0.1296, 0.25, 0.0558], ["Al", "4c", 0.4902, 0.25, 0.916], ["Al", "8d", 0.1707, 0.5568, 0.8657]], "relaxed_in": "r²SCAN", "starting_structure": "a calculated one from the Materials Project"}, "ground_state": {"method": "r²SCAN", "program": "dft", "energy_above_hull_meV_per_atom": 0, "magnetic_order": "none"}, "notes_on_the_results": {"notes": ["The wavevectors were chosen by the learned potentials PET-OMAD and PET-MAD, which give 13.4 and 11.4 × 10⁻⁶/K for the mean coefficient at 300 K, on structures that the potentials relaxed and DFT didn't. To judge by them, this set may miss the mean coefficient by 0.3 × 10⁻⁶/K, and an axis by 1.8.", "No mode at these wavevectors has a negative Grüneisen parameter.", "In DFT the crystal has no imaginary mode at the wavevectors that were calculated for these numbers, near the volume that zero-point motion gives it. The electrons are smeared by 0.25 eV, which can hide an instability that comes from states near the Fermi level. The crystal is stable throughout the zone in the learned potentials PET-OMAD, PET-MAD and PET-OMat, on structures that the potentials relaxed and DFT didn't.", "A separate calculation of its harmonic spectrum, by frozen waves, found no imaginary mode at its own wavevectors."]}, "run_times": {"this_property": ["The learned potential PET-OMAD, relaxation, and quasi-harmonic phonons in supercells (16-atom unit cell): 2.6 min on 4 vCPUs (Intel Xeon).", "The learned potential PET-MAD, relaxation, and quasi-harmonic phonons in supercells (16-atom unit cell): 4.2 min on 4 vCPUs (Intel Xeon).", "The learned potential PET-OMat, relaxation, and quasi-harmonic phonons in supercells (16-atom unit cell): 2.7 min on 4 vCPUs (Intel Xeon).", "r²SCAN single point, 30 runs (16 atoms, 180 k-points): 20 to 27 s each on 4 vCPUs (AMD EPYC), summing to 12 min.", "r²SCAN single point, 72 runs (32 atoms): from 18 s to 84 s (both of those: 63 k-points) on 16 vCPUs, summing to 31 min.", "Together these used 9.7 vCPU-hours."]}}